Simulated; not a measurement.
{"formula": "YPtZn2Al", "space_group": "Imm2", "property": "Bader charges", "method": {"name": "r²SCAN, with Bader's analysis of the density", "program": "our DFT code", "known_error": "In our tests on over 100 crystals, our DFT code's and VASP's mean charges of an element differed by 0.01 e in the median, and by about 0.3 e at most, in perchlorates, where our DFT code's match a calculation with all the electrons."}, "notes": ["Sites are numbered by element in the order of the structure's list, and are given only where an element's atoms differ by 0.05 e or more.", "A Bader charge is not an oxidation state: in a salt it's usually smaller, and in an alloy it also counts how the atoms share the space.", "Our own script averages the atoms' charges, and gives any maximum of the density on a bond between two like atoms of a non-metal or metalloid to those atoms.", "Electrons between the atoms, as in an electride, count as an atom's unless the density has a maximum there.", "The values leave out spin–orbit coupling."], "values": {"mean_charges_e": {"Y": 1.79, "Pt": -2.27, "Zn": -0.46, "Al": 1.39}, "charges_of_unlike_sites_e": {"Zn1": -0.86, "Zn2": -0.05}, "mean_basin_volumes_Å3": {"Y": 15.7, "Pt": 28.8, "Zn": 18.0, "Al": 10.3}}, "structure": {"cell": {"a": 3.841, "b": 4.14, "c": 11.423}, "sites": [["Y", "2a", 0, 0, 0], ["Pt", "2a", 0, 0, 0.3925], ["Zn", "2a", 0, 0, 0.6121], ["Zn", "2b", 0, 0.5, 0.2547], ["Al", "2b", 0, 0.5, 0.7522]], "relaxed_in": "r²SCAN", "starting_structure": "a calculated one from the Alexandria database"}, "ground_state": {"method": "r²SCAN", "program": "our DFT code", "energy_above_hull_meV_per_atom": 83, "magnetic_order": "none"}, "run_times": {"this_property": ["Our DFT code, r²SCAN single point with Bader charges (5 atoms, 972 k-points): 26 s on 4 vCPUs (AMD EPYC)."]}}